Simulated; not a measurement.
{"formula": "Ti6MoRu5", "space_group": "Immm", "property": "optical response and colour of a metal", "method": {"name": "r²SCAN", "program": "dft", "known_error": "In our tests on 21 metals, its reflectance near 633 nm missed the measured one by 4 percentage points in the median, but by 19 to 28 in copper, TiN and AuAl₂, and in an earlier test by 38 in VN."}, "notes": ["The spectrum is that of independent particles, without local fields or spin–orbit coupling. The free electrons' damping isn't calculated, but taken as 0.1 eV. The transitions between bands are smeared by 0.1 eV, and their lifetimes, which would smooth peaks and dips, are left out.", "A reflectance is a flat surface's at normal incidence, and the colour is that of its mirror reflection in daylight. They and ε are means over polarisations. The film is free-standing and has that mean ε, and the sunlight is AM1.5G. The sphere is far smaller than the wavelength, and a value for a range is a mean over photon energy.", "The lowest plasmon is taken as the first energy at which ε₁ rises through zero with an ε₂ under 2, or under 5 if that zero is sharp. The strongest peak of energy loss can lie far higher. Over 8 eV ε₁ often grazes zero, so the plasmon can be many eV wide, and another zero could have counted. Its energy hasn't been tested against measurement."], "structure": {"cell": {"a": 4.355, "b": 6.15, "c": 13.068}, "sites": [["Ti", "4g", 0, 0.2494, 0], ["Ti", "8l", 0, 0.2504, 0.3334], ["Mo", "2b", 0, 0.5, 0.5], ["Ru", "2c", 0.5, 0.5, 0], ["Ru", "4i", 0, 0, 0.1689], ["Ru", "4j", 0.5, 0, 0.3334]], "relaxed_in": "r²SCAN", "starting_structure": "a calculated one from the Alexandria database"}, "values": {"unscreened_plasma_energy_of_free_electrons_eV": 5.12, "least_unscreened_plasma_energy_over_polarisations_eV": 4.98, "polarisation_of_plasmon_and_onset": "none, as they are those of the mean ε", "lowest_plasmon_eV": 10.93, "interband_onset_eV": null, "reflectance_percent": {"450 nm": 60, "550 nm": 64, "633 nm": 61, "650 nm": 60}, "permittivity_at_633_nm": {"ε1": 21, "ε2": 42}, "interband_ε2": {"0.5 eV": 30, "0.75 eV": 20, "1 eV": 11, "1.25 eV": 11, "1.5 eV": 21, "2 eV": 44, "3 eV": 25, "5 eV": 15}, "colour_CIELAB": {"L*": 83, "a*": -2, "b*": 2, "C*": 3}, "sunlight_absorbed_by_an_opaque_piece_percent": 41, "daylight_through_a_10_nm_film_percent": 9, "width_of_hyperbolic_range_eV": 0.0, "absorption_of_a_small_sphere_in_water_um2_per_um3": {"400 to 700 nm": 7.5, "700 to 1350 nm": 4.0}, "mean_interband_ε2_from_800_to_2500_nm": 17}, "ground_state": {"method": "r²SCAN", "program": "dft", "energy_above_hull_meV_per_atom": 14, "magnetic_order": "none"}, "notes_on_the_results": {"notes": ["The free electrons' plasma energy is 5.12 eV (5.1 along a, 5.3 along b and 5.0 along c). The mean ε₁ first rises through zero at 1.06 eV, but with an ε₂ of 12 that is too damped to count as a plasmon. The lowest zero that is sharp, or has little loss, is the plasmon at 10.93 eV.", "Up to 8 eV, the mean ε₂ of the transitions between bands has a local peak of 45 at 2.1 eV. It is already over 1 at 0.3 eV, the lowest energy that is looked at, so no onset is given. A clear window, in which it stays under 1 just above the plasmon, is looked for only where the plasmon lies under 5 eV.", "Between 0.5 and 5 eV, a small sphere of it in water absorbs with its most prominent peak at 1.04 eV, where its cross-section for each volume is 8.5 μm² per μm³ and ε is −1.3 + 12i for the polarisation that absorbs most. By 5 eV that cross-section has risen further, to 31. The sphere's plasmon needs ε₁ near −3.5 and a small ε₂.", "From 3.14 eV to 3.57 eV, ε₁ is negative for one polarisation and positive for another, and that is the widest of several such stretches. But to count as hyperbolic it has to be larger in size than ε₂ in both, and no such range is 0.05 eV wide. Within that stretch it comes nearest at 3.52 eV, where ε is 0.71 + 25i along a, −0.51 + 24i along b and −0.61 + 25i along c."]}, "run_times": {"this_property": ["r²SCAN single point with independent-particle optics (12 atoms, 360 k-points, 180-point k-mesh for the optics, 198 bands, k·p interpolation between the k-points): 4.3 min on 4 vCPUs (Intel Xeon)."]}}